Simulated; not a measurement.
{"formula": "Hg2GeSiP4", "space_group": "I-4", "property": "elastic stiffness", "method": {"name": "r²SCAN, from the stresses under strains of about 1% with the atoms relaxed, at 0 K", "program": "dft", "known_error": "In our tests of r²SCAN on semiconductors and insulators without moments, the bulk modulus was typically 6% from the measured one (167 crystals), and the shear modulus 4%, mostly too high (57)."}, "notes": ["The constants are the independent ones, in Voigt's notation, with x along a and y in the plane of a and b.", "The first three moduli are a polycrystal's, as Hill's means of Reuss's and Voigt's bounds, and they give the sound speeds and the Debye temperature. The hydrostatic bulk modulus is a single crystal's, in the limit of zero pressure. The minimum conductivity is Cahill's estimate of what vibrations alone would carry in the same solid fully disordered, at high temperature, and isn't the crystal's.", "An elastically stable crystal can still have unstable vibrations.", "The values leave out spin–orbit coupling."], "caution": "The crystal's structure or ground state is in some doubt; see the notes after the results.", "values": {"bulk_modulus_GPa": 79.7, "shear_modulus_GPa": 42.9, "young_modulus_GPa": 109, "poisson_ratio": 0.27, "elastically_stable": true, "elastic_constants_GPa": {"C11": 120, "C12": 58.0, "C13": 62.3, "C33": 112, "C44": 56.9, "C66": 57.3, "C16": 0.6}, "density_g_per_cm3": 5.97, "hydrostatic_bulk_modulus_GPa": 79.7, "bulk_modulus_bounds_GPa": [79.7, 79.7], "shear_modulus_bounds_GPa": [40.3, 45.5], "universal_anisotropy_index": 0.65, "bulk_over_shear_modulus": 1.86, "young_moduli_along_x_y_z_GPa": [79.0, 79.0, 68.1], "linear_compressibilities_along_x_y_z_per_TPa": [4.07, 4.07, 4.41], "longitudinal_sound_speed_km_per_s": 4.79, "transverse_sound_speed_km_per_s": 2.68, "mean_sound_speed_km_per_s": 2.98, "debye_temperature_K": 318, "minimum_lattice_thermal_conductivity_W_per_m_K": 0.72}, "structure": {"cell": {"a": 5.691, "c": 10.748}, "sites": [["Hg", "2a", 0, 0, 0], ["Hg", "2c", 0, 0.5, 0.25], ["Ge", "2b", 0, 0, 0.5], ["Si", "2d", 0, 0.5, 0.75], ["P", "8g", 0.2124, 0.2562, 0.628]], "relaxed_in": "r²SCAN", "starting_structure": "a calculated one from the Open Quantum Materials Database"}, "ground_state": {"method": "r²SCAN", "program": "dft", "energy_above_hull_meV_per_atom": 4, "magnetic_order": "none"}, "notes_on_the_results": {"notes": ["The remaining notes are on the crystal's structure and ground state.", "Without spin–orbit coupling, a narrow gap in r²SCAN of a compound of Sb, Te, Hg or Tl can be too wide as well as too narrow."]}, "run_times": {"this_property": ["r²SCAN relaxation in a fixed cell for the elastic constants, 5 runs (8 atoms, 300 k-points): from 5 s (1 step) to 33 s (5 steps) on 16 vCPUs (AMD EPYC), summing to 1.7 min."]}}